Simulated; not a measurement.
{"formula": "LiTlNpBr5", "space_group": "C2/c", "property": "band gap", "method": {"name": "HSE06, without phonons or spin–orbit coupling", "program": "dft", "known_error": "We have no test on such magnets, and in our tests on four magnetic dioxides of actinides HSE06 missed the measured gap by 0.3 eV on average."}, "notes": ["The least direct gap is taken within one spin.", "HSE06's band edges were sought on its k-mesh, at points where the ground state's bands lie at or near their edges, and where its own levels pointed to a narrower gap. So a place that symmetry doesn't fix is usually taken from those bands, and is only rough.", "Spin–orbit coupling, which is left out, splits a partly filled f shell, and may change this gap markedly.", "Coordinates of k are in the reciprocal axes of the conventional cell.", "The remaining notes are on the crystal's structure and ground state.", "A partly filled 5f shell has several states in r²SCAN, and a calculation can end in one that is up to 0.1 eV per atom above the lowest, with another gap and another ranking of the magnetic orders.", "The ground state's moments on neptunium are the spins alone, without the orbital moments that spin–orbit coupling brings. The real moments on neptunium, and their order, may be quite different, or they may vanish.", "r²SCAN puts the filled 5f levels of neptunium too high and the empty ones too low, so the real gap may be much wider than r²SCAN's, as it was by 1.5 to 2 eV in our tests of three dioxides.", "r²SCAN+rVV10 can choose the wrong magnetic order, or give one to a crystal that really has none."], "caution": "The crystal's structure or ground state is in some doubt; see the notes after the results.", "values": {"band_gap_eV": 3.53, "gap_type": "indirect", "valence_top_at": "Γ", "conduction_bottom_at": "near k = (0.26, 0, −0.19)", "least_direct_gap_eV": 3.57, "least_direct_gap_at": "Γ", "band_gap_with_spin_orbit_eV": null}, "structure": {"cell": {"a": 9.064, "b": 12.554, "c": 10.195, "beta": 110.71}, "sites": [["Li", "4e", 0, 0.315, 0.25], ["Tl", "4e", 0, 0.6284, 0.25], ["Np", "4a", 0, 0, 0], ["Br", "4e", 0, 0.8935, 0.25], ["Br", "8f", 0.1318, 0.2002, 0.125], ["Br", "8f", 0.1807, 0.4279, 0.4546]], "relaxed_in": "r²SCAN+rVV10", "starting_structure": "a calculated one from the Alexandria database"}, "ground_state": {"method": "r²SCAN+rVV10", "program": "dft", "energy_above_hull_meV_per_atom": 81, "band_gap_eV": 1.78, "band_gap_with_spin_orbit_eV": 1.61, "magnetic_order": "ferromagnetic", "kind_of_order_is_decided_in_this_method": false}, "notes_on_the_results": {"notes": ["At their nearest, the two edges' k-points lie 0.19 Å⁻¹ apart.", "Both edges belong to the majority spin.", "HSE06 with spin–orbit coupling isn't set up here for magnets. The change that the coupling makes in r²SCAN+rVV10 would leave a gap of 3.36 eV, but what it does to this partly filled shell there needn't hold in HSE06.", "The remaining notes are on the crystal's structure and ground state.", "The magnetic order is undecided, since the lowest states are too close to rank with confidence.", "The magnetic order is in doubt, since the runs that ranked the orders may have filled the orbitals differently."]}, "run_times": {"this_property": ["HSE06 single point with band energies (16 atoms, 18 k-points, bands at 5 k-points, spin-polarised): 16 min on 16 vCPUs (Intel Xeon).", "HSE06 single point with band energies (16 atoms, 18 k-points, bands at 5 k-points, spin-polarised): 3.3 min on 32 vCPUs (AMD EPYC).", "PBEsol+U single point, 2 runs (16 atoms, 9 k-points, spin-polarised): 8 s to 5.1 min each on 4 vCPUs.", "PBEsol+U search for the lowest filling of the orbitals (16 atoms, 9 k-points, spin-polarised, light settings): 3.2 min on 4 vCPUs (Intel Xeon).", "Together these used 6.5 vCPU-hours."]}}